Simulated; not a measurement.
{"formula": "YHf2P3", "space_group": "P-3m1", "property": "optical response and colour of a metal", "method": {"name": "r²SCAN", "program": "dft", "known_error": "In our tests on 21 metals, its reflectance near 633 nm missed the measured one by 4 percentage points in the median, but by 19 to 28 in copper, TiN and AuAl₂, and in an earlier test by 38 in VN."}, "notes": ["The spectrum is that of independent particles, without local fields or spin–orbit coupling. The free electrons' damping isn't calculated, but taken as 0.1 eV. The transitions between bands are smeared by 0.1 eV, and their lifetimes, which would smooth peaks and dips, are left out.", "A reflectance is a flat surface's at normal incidence, and the colour is that of its mirror reflection in daylight. They and ε are means over polarisations. The film is free-standing and has that mean ε, and the sunlight is AM1.5G. The sphere is far smaller than the wavelength, and a value for a range is a mean over photon energy. The dip is the lowest clear local minimum from 390 to 750 nm, and its place is only rough.", "The lowest plasmon is taken as the first energy at which ε₁ rises through zero with an ε₂ under 2, or under 5 if that zero is sharp. The strongest peak of energy loss can lie far higher. Over 8 eV ε₁ often grazes zero, so the plasmon can be many eV wide, and another zero could have counted. Its energy hasn't been tested against measurement."], "values": {"unscreened_plasma_energy_of_free_electrons_eV": 4.73, "least_unscreened_plasma_energy_over_polarisations_eV": 3.94, "polarisation_of_plasmon_and_onset": "across c", "lowest_plasmon_eV": 18.53, "interband_onset_eV": null, "reflectance_percent": {"450 nm": 34, "550 nm": 29, "633 nm": 30, "650 nm": 33}, "permittivity_at_633_nm": {"ε1": 1.1, "ε2": 6.2}, "dip_in_reflectance": {"wavelength_nm": 600, "reflectance_percent": 28}, "interband_ε2": {"0.5 eV": 29, "0.75 eV": 46, "1 eV": 23, "1.25 eV": 12, "1.5 eV": 8.3, "2 eV": 5.9, "3 eV": 9.6, "5 eV": 9.8}, "colour_CIELAB": {"L*": 62, "a*": 1, "b*": -5, "C*": 6}, "sunlight_absorbed_by_an_opaque_piece_percent": 48, "daylight_through_a_10_nm_film_percent": 51, "width_of_hyperbolic_range_eV": 0.0, "absorption_of_a_small_sphere_in_water_um2_per_um3": {"400 to 700 nm": 16, "700 to 1350 nm": 12}, "mean_interband_ε2_from_800_to_2500_nm": 23}, "structure": {"cell": {"a": 3.793, "c": 9.273}, "sites": [["Y", "1a", 0, 0, 0], ["Hf", "2d", "1/3", "2/3", 0.345], ["P", "1b", 0, 0, 0.5], ["P", "2d", "1/3", "2/3", 0.8157]], "relaxed_in": "r²SCAN", "starting_structure": "a calculated one from the Open Quantum Materials Database"}, "ground_state": {"method": "r²SCAN", "program": "dft", "energy_above_hull_meV_per_atom": 32, "magnetic_order": "none"}, "notes_on_the_results": {"notes": ["The free electrons' plasma energy is 4.73 eV (5.1 across c and 3.9 along c). The plasmon is given for light polarised across c, where the crystal conducts best. That polarisation's ε₁ first rises through zero at 1.85 eV, but with an ε₂ of 5.4 that is too damped to count as a plasmon. The lowest zero that is sharp, or has little loss, is the plasmon at 18.53 eV.", "Up to 8 eV, the mean ε₂ of the transitions between bands has local peaks of 47 at 0.8 eV and 12 at 3.5 eV. For light polarised across c, the ε₂ of the transitions between bands is already over 1 at 0.3 eV, the lowest energy that is looked at, so no onset is given. A clear window, in which it stays under 1 just above the plasmon, is looked for only where the plasmon lies under 5 eV.", "At 633 nm, by axis, ε is 1.7 + 5.2i across c and 0.05 + 8.1i along c. Depending on the polarisation, it reflects 26% across c and 39% along c, a contrast of 12 points by the unrounded values.", "Between 0.5 and 5 eV, a small sphere of it in water absorbs with its most prominent peak at 1.74 eV, where its cross-section for each volume is 26 μm² per μm³ and ε is −1.8 + 5.7i for the polarisation that absorbs most. By 5 eV that cross-section has risen further, to 43. The sphere's plasmon needs ε₁ near −3.5 and a small ε₂.", "From 0.52 eV to 0.78 eV, ε₁ is negative for one polarisation and positive for another, and that is the widest of several such stretches. But to count as hyperbolic it has to be larger in size than ε₂ in both, and no such range is 0.05 eV wide. Within that stretch it comes nearest at 0.60 eV, where ε is −67 + 39i across c and 28 + 31i along c."]}, "run_times": {"this_property": ["r²SCAN single point with independent-particle optics (6 atoms, 576 k-points, 90 bands, k·p interpolation between the k-points): 52 s on 4 vCPUs (AMD EPYC)."]}}